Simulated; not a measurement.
{"material": "amorphous Ga₁O₁.₀₉N₀.₂₇ on GaN", "family": "amorphous insulators on GaN and silicon carbide", "design": {"channel": "GaN", "host": "Ga", "guest": null, "share": 0.3, "nitrogen": 0.2}, "what": "one cell of amorphous Ga₁O₁.₀₉N₀.₂₇", "formula": "Ga55N15O60", "method": "Quenched from the melt with the learned potential PET-MAD, which also gave the vibrations, and relaxed with its cell in r²SCAN (our DFT code). The gap with vibrations is from one snapshot, so its difference from the gap at rest is noisy. A gap is at Γ. It passes over one filled level for every 20 anions, and up to as many empty ones that are spread over fewer than ten atoms. The optical permittivity is from r²SCAN in VASP.", "check_against_measurements": {"summary": "Barriers for holes were compared with 18 photoemission values from three groups, mostly of simple oxides on GaN. A change of insulator within one group's values was 0.63 eV off, against 1.03 eV for predicting no change, but among the metal oxides alone it was hardly better than predicting no change. Barriers for electrons failed the same check (1.6 eV off, no better than no change), and oxynitrides, the interface's own dipole and the other properties are unchecked.", "properties": {"barrier for holes": {"bar": "missed, with an error in a change of 0.63 eV, where 0.5 was allowed and predicting no change gives 1.03", "least_change_taken_as_resolved": "0.65 eV"}}, "failed": {"barrier for electrons": "an error in a change of 1.63 eV, against a bar of 0.50 and 1.60 for predicting no change"}}, "known_limit": "Against 12 measured cases on GaN and SiC, ten of this method's conduction edges were within about 0.8 eV, as often high as low. MgO's was about 3 eV too low, and that of an oxide of Al and Ti 1.5 eV too high. So a change in the barrier for electrons between insulators was no better than predicting none.", "caveats": ["By our own rule, a cell is partly crystallised if its cations' strongest Bragg peak is over half a perfect crystal's. Glassy ones have 0.15 to 0.4 of it, and some lie between.", "The hybrid's gaps of these glasses can miss those of real films by about 2 eV either way. Silica's is 9.9 eV against a measured 8.9 (Afanas'ev and Stesmans, 2000), and MgO's barriers on GaN are 2.3 eV for holes and 0.1 for electrons, against a measured 1.2 and 2.8 (Supardan and colleagues, 2019)."], "quench_ps": 14.1, "partly_crystallised": false, "density_g_cm3": 4.878, "optical_permittivity_zz": 3.756, "gap_ev": {"r2scan": 1.735, "hse06": 2.698, "dielectric_dependent_pbe0": 3.569, "dielectric_dependent_pbe0_with_vibrations": 3.435}, "cations": {"Ga": {"anions_around": 4.2, "median_bond_angstrom": 1.899}}, "largest_force_left_ev_angstrom": 0.031, "structure_from_learned_potential": {"lattice_angstrom": [[11.981, 0.0, 0.0], [0.0, 11.981, 0.0], [0.0, 0.0, 11.981]], "sites_fractional": [["Ga", 0.5128, 0.7529, 0.3576], ["O", 0.0086, 0.3838, 0.1698], ["O", 0.338, 0.0934, 0.5031], ["Ga", 0.1491, 0.6841, 0.1023], ["Ga", 0.7513, 0.5682, 0.7904], ["Ga", 0.7824, 0.8003, 0.9642], ["O", 0.757, 0.502, 0.9367], ["O", 0.6381, 0.3055, 0.8362], ["Ga", 0.3021, 0.0982, 0.2618], ["O", 0.6791, 0.3077, 0.5644], ["O", 0.1039, 0.3551, 0.508], ["Ga", 0.3435, 0.6571, 0.2507], ["N", 0.1897, 0.8069, 0.9982], ["N", 0.3146, 0.0356, 0.1117], ["Ga", 0.7393, 0.6655, 0.2202], ["O", 0.4518, 0.2611, 0.1261], ["O", 0.5528, 0.8676, 0.4515], ["N", 0.6867, 0.7105, 0.0578], ["Ga", 0.3331, 0.7474, 0.9442], ["O", 0.7434, 0.0896, 0.5155], ["N", 0.8116, 0.527, 0.2129], ["N", 0.1138, 0.6997, 0.5221], ["Ga", 0.085, 0.696, 0.3585], ["N", 0.0928, 0.2038, 0.749], ["Ga", 0.3878, 0.2344, 0.4561], ["Ga", 0.2232, 0.5541, 0.7745], ["O", 0.8976, 0.3264, 0.9187], ["Ga", 0.3565, 0.3546, 0.2118], ["O", 0.911, 0.1665, 0.1392], ["O", 0.4919, 0.9564, 0.6339], ["Ga", 0.9458, 0.2183, 0.8137], ["O", 0.3099, 0.6374, 0.0716], ["Ga", 0.2764, 0.702, 0.5314], ["Ga", 0.5966, 0.352, 0.6909], ["Ga", 0.3663, 0.4328, 0.5932], ["Ga", 0.1277, 0.4222, 0.0704], ["N", 0.5301, 0.4916, 0.07], ["Ga", 0.2252, 0.9899, 0.4831], ["Ga", 0.0241, 0.8457, 0.5309], ["O", 0.5775, 0.9284, 0.1202], ["Ga", 0.5875, 0.1527, 0.8283], ["Ga", 0.1431, 0.8078, 0.8361], ["Ga", 0.1274, 0.0511, 0.7134], ["O", 0.6083, 0.6169, 0.8345], ["Ga", 0.4343, 0.9358, 0.1842], ["O", 0.8834, 0.9971, 0.6726], ["O", 0.3119, 0.2443, 0.3094], ["O", 0.8633, 0.8672, 0.4948], ["Ga", 0.1383, 0.3216, 0.648], ["O", 0.2007, 0.698, 0.2506], ["O", 0.9294, 0.7514, 0.9953], ["N", 0.7243, 0.0339, 0.2972], ["O", 0.3565, 0.5814, 0.8634], ["Ga", 0.5865, 0.3403, 0.1197], ["N", 0.0381, 0.9537, 0.1368], ["Ga", 0.7453, 0.3497, 0.9324], ["Ga", 0.7855, 0.1183, 0.6586], ["Ga", 0.3818, 0.5129, 0.018], ["Ga", 0.1873, 0.9432, 0.0758], ["Ga", 0.935, 0.8188, 0.14], ["Ga", 0.6335, 0.5781, 0.9882], ["Ga", 0.3586, 0.1912, 0.7412], ["O", 0.5051, 0.2106, 0.7027], ["O", 0.2846, 0.0486, 0.7213], ["Ga", 0.0457, 0.9856, 0.2953], ["Ga", 0.9106, 0.9695, 0.8213], ["O", 0.2946, 0.8182, 0.7971], ["O", 0.8924, 0.6178, 0.7984], ["O", 0.2846, 0.5612, 0.6285], ["N", 0.6152, 0.6436, 0.315], ["O", 0.4154, 0.006, 0.3185], ["Ga", 0.0085, 0.6388, 0.6674], ["O", 0.9592, 0.5027, 0.6129], ["O", 0.3885, 0.5016, 0.2583], ["O", 0.6941, 0.7653, 0.6448], ["Ga", 0.7163, 0.933, 0.1859], ["Ga", 0.7675, 0.4171, 0.314], ["Ga", 0.5422, 0.5256, 0.2513], ["Ga", 0.8306, 0.1445, 0.2673], ["O", 0.7217, 0.4646, 0.6875], ["O", 0.2954, 0.294, 0.635], ["O", 0.9598, 0.785, 0.6618], ["O", 0.0073, 0.7021, 0.2057], ["Ga", 0.99, 0.625, 0.9175], ["O", 0.4515, 0.7192, 0.6508], ["O", 0.8526, 0.4221, 0.4489], ["Ga", 0.4777, 0.0092, 0.4716], ["O", 0.5264, 0.1567, 0.4408], ["Ga", 0.1791, 0.2739, 0.8713], ["O", 0.6098, 0.3904, 0.2697], ["O", 0.4765, 0.7767, 0.9496], ["Ga", 0.5623, 0.8182, 0.6046], ["O", 0.8058, 0.807, 0.2337], ["O", 0.9386, 0.0711, 0.3599], ["O", 0.0726, 0.939, 0.808], ["Ga", 0.5452, 0.7778, 0.0829], ["O", 0.8084, 0.8561, 0.8276], ["Ga", 0.9489, 0.291, 0.0607], ["O", 0.1845, 0.0364, 0.3394], ["N", 0.0619, 0.5613, 0.0454], ["Ga", 0.3938, 0.158, 0.0057], ["O", 0.4835, 0.461, 0.6918], ["N", 0.4437, 0.7772, 0.2093], ["Ga", 0.0054, 0.4627, 0.468], ["O", 0.0999, 0.9866, 0.5719], ["O", 0.7172, 0.2907, 0.0688], ["N", 0.3236, 0.2329, 0.8888], ["O", 0.163, 0.4121, 0.7838], ["O", 0.7034, 0.0781, 0.7755], ["N", 0.1064, 0.6568, 0.8021], ["O", 0.5167, 0.0971, 0.9466], ["O", 0.8641, 0.2544, 0.6831], ["O", 0.2796, 0.4084, 0.0844], ["Ga", 0.48, 0.6073, 0.7507], ["Ga", 0.8183, 0.8479, 0.6509], ["O", 0.057, 0.8549, 0.3746], ["Ga", 0.8207, 0.389, 0.5981], ["Ga", 0.3544, 0.9104, 0.6885], ["O", 0.3757, 0.6819, 0.4101], ["Ga", 0.8111, 0.9843, 0.4189], ["O", 0.8169, 0.9318, 0.0609], ["O", 0.7634, 0.2616, 0.3356], ["O", 0.42, 0.3799, 0.4651], ["Ga", 0.6684, 0.2078, 0.448], ["O", 0.298, 0.8651, 0.546], ["O", 0.0378, 0.5445, 0.3427], ["Ga", 0.9324, 0.0426, 0.0477], ["N", 0.9309, 0.0939, 0.9066], ["Ga", 0.9648, 0.5398, 0.1969], ["O", 0.0988, 0.2854, 0.0017]]}, "structure_after_r2scan": {"lattice_angstrom": [[12.254, -0.217, 0.192], [-0.217, 11.777, 0.3], [0.192, 0.3, 11.821]], "sites_fractional": [["Ga", 0.5085, 0.7506, 0.36], ["O", 0.9963, 0.3796, 0.1703], ["O", 0.339, 0.0916, 0.4964], ["Ga", 0.1508, 0.6882, 0.1054], ["Ga", 0.7562, 0.5642, 0.7961], ["Ga", 0.7843, 0.7917, 0.9714], ["O", 0.7497, 0.4966, 0.9448], ["O", 0.6425, 0.2965, 0.8357], ["Ga", 0.3126, 0.1074, 0.2636], ["O", 0.6797, 0.3116, 0.5654], ["O", 0.1177, 0.3647, 0.4976], ["Ga", 0.347, 0.6545, 0.2419], ["N", 0.1947, 0.8152, 0.0001], ["N", 0.3158, 0.0381, 0.1151], ["Ga", 0.7214, 0.6536, 0.2289], ["O", 0.4399, 0.2556, 0.1315], ["O", 0.5467, 0.871, 0.4461], ["N", 0.6786, 0.7038, 0.0638], ["Ga", 0.3371, 0.7616, 0.9487], ["O", 0.7399, 0.0848, 0.5193], ["N", 0.8119, 0.5309, 0.2148], ["N", 0.1095, 0.6958, 0.5206], ["Ga", 0.0869, 0.6977, 0.355], ["N", 0.0957, 0.2061, 0.7424], ["Ga", 0.3908, 0.2451, 0.4651], ["Ga", 0.2289, 0.5611, 0.7729], ["O", 0.8873, 0.323, 0.9125], ["Ga", 0.3522, 0.3593, 0.2078], ["O", 0.8984, 0.1651, 0.126], ["O", 0.4905, 0.9645, 0.6268], ["Ga", 0.946, 0.2204, 0.8057], ["O", 0.3116, 0.6379, 0.0681], ["Ga", 0.2669, 0.7016, 0.5224], ["Ga", 0.5995, 0.3564, 0.6933], ["Ga", 0.3795, 0.4488, 0.5941], ["Ga", 0.1233, 0.4218, 0.0768], ["N", 0.5168, 0.4729, 0.0435], ["Ga", 0.2244, 0.9904, 0.4786], ["Ga", 0.0234, 0.8446, 0.5287], ["O", 0.5865, 0.9332, 0.1169], ["Ga", 0.5839, 0.1443, 0.8272], ["Ga", 0.1483, 0.807, 0.8398], ["Ga", 0.1297, 0.0529, 0.7097], ["O", 0.6181, 0.6222, 0.834], ["Ga", 0.4414, 0.9423, 0.1787], ["O", 0.8841, 0.9963, 0.6703], ["O", 0.316, 0.2525, 0.3227], ["O", 0.869, 0.8662, 0.4936], ["Ga", 0.1508, 0.3261, 0.6376], ["O", 0.2074, 0.7005, 0.25], ["O", 0.9271, 0.7449, 0.0002], ["N", 0.7249, 0.0262, 0.2996], ["O", 0.3589, 0.5783, 0.8573], ["Ga", 0.5742, 0.3475, 0.1287], ["N", 0.0383, 0.9599, 0.1352], ["Ga", 0.737, 0.3407, 0.9406], ["Ga", 0.784, 0.1115, 0.6626], ["Ga", 0.3782, 0.5123, 0.0086], ["Ga", 0.1872, 0.9496, 0.0792], ["Ga", 0.9306, 0.8186, 0.144], ["Ga", 0.6266, 0.5732, 0.9904], ["Ga", 0.3596, 0.1891, 0.7422], ["O", 0.5038, 0.214, 0.7047], ["O", 0.2835, 0.0475, 0.7182], ["Ga", 0.0464, 0.9956, 0.2932], ["Ga", 0.9177, 0.9596, 0.8183], ["O", 0.2968, 0.8168, 0.7979], ["O", 0.9, 0.6024, 0.8034], ["O", 0.2888, 0.5673, 0.6226], ["N", 0.6028, 0.6323, 0.3373], ["O", 0.4236, 0.0145, 0.3114], ["Ga", 0.0117, 0.6325, 0.6687], ["O", 0.9619, 0.4936, 0.6138], ["O", 0.3893, 0.5003, 0.2599], ["O", 0.6917, 0.7743, 0.641], ["Ga", 0.7182, 0.9267, 0.1891], ["Ga", 0.767, 0.4133, 0.3135], ["Ga", 0.5199, 0.4968, 0.3449], ["Ga", 0.8253, 0.1452, 0.2615], ["O", 0.7254, 0.4693, 0.6869], ["O", 0.3111, 0.2967, 0.614], ["O", 0.9572, 0.7776, 0.662], ["O", 0.0133, 0.7096, 0.2068], ["Ga", 0.9913, 0.624, 0.9218], ["O", 0.4578, 0.7272, 0.6583], ["O", 0.8576, 0.4179, 0.4467], ["Ga", 0.4764, 0.0144, 0.4639], ["O", 0.5252, 0.1689, 0.4439], ["Ga", 0.1761, 0.2741, 0.867], ["O", 0.6061, 0.3905, 0.2794], ["O", 0.4796, 0.7845, 0.9445], ["Ga", 0.5654, 0.8292, 0.6028], ["O", 0.7986, 0.7956, 0.2375], ["O", 0.9369, 0.0769, 0.3524], ["O", 0.073, 0.9334, 0.8068], ["Ga", 0.5477, 0.7826, 0.0775], ["O", 0.8121, 0.8447, 0.8284], ["Ga", 0.9439, 0.2976, 0.0533], ["O", 0.1864, 0.0433, 0.3344], ["N", 0.0643, 0.5644, 0.0518], ["Ga", 0.3875, 0.1609, 0.0064], ["O", 0.4916, 0.4682, 0.692], ["N", 0.4482, 0.78, 0.2077], ["Ga", 0.0069, 0.4577, 0.4661], ["O", 0.1018, 0.9855, 0.571], ["O", 0.6995, 0.2857, 0.0822], ["N", 0.3148, 0.2305, 0.8867], ["O", 0.1766, 0.4122, 0.771], ["O", 0.6925, 0.0647, 0.776], ["N", 0.1099, 0.6553, 0.8019], ["O", 0.4996, 0.0903, 0.9439], ["O", 0.863, 0.2511, 0.6789], ["O", 0.2706, 0.4071, 0.0858], ["Ga", 0.4906, 0.6134, 0.7575], ["Ga", 0.8212, 0.8439, 0.6516], ["O", 0.0614, 0.8586, 0.3721], ["Ga", 0.8216, 0.3906, 0.5999], ["Ga", 0.3551, 0.9102, 0.681], ["O", 0.371, 0.6747, 0.4093], ["Ga", 0.8117, 0.9849, 0.4215], ["O", 0.8225, 0.9254, 0.062], ["O", 0.7635, 0.2582, 0.336], ["O", 0.4455, 0.4024, 0.4637], ["Ga", 0.6683, 0.2075, 0.4555], ["O", 0.2941, 0.8624, 0.5436], ["O", 0.0412, 0.5427, 0.3364], ["Ga", 0.9358, 0.0432, 0.0426], ["N", 0.9314, 0.0884, 0.896], ["Ga", 0.9625, 0.5433, 0.1981], ["O", 0.0904, 0.2943, 0.9943]]}, "run_times": ["r²SCAN and HSE06 on the channel's crystal in our DFT code (4 atoms): 11 s on 16 vCPUs (Intel Xeon).", "melt, quench and vibrations of the glass with PET-MAD, 6 runs (130 atoms): 6,587 to 6,992 s each on 4 vCPUs (AMD EPYC).", "r²SCAN relaxation of the glass in our DFT code, 6 runs (130 atoms): 190 to 612 s each on 16 vCPUs (AMD EPYC, Intel Xeon).", "levels of the glass in our DFT code, once with HSE06 and twice with dielectric-dependent PBE0, 6 runs (130 atoms): 542 to 1,882 s each on 16 vCPUs (AMD EPYC, Intel Xeon).", "melt and quench of the insulator on the channel with PET-MAD, 10 runs (311 atoms): 1,259 to 1,841 s each on 16 vCPUs (AMD EPYC).", "r²SCAN relaxation of the stack in our DFT code, 10 runs (401 atoms): 357 to 1,162 s each on 16 vCPUs (Intel Xeon)."]}